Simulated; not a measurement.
{"formula": "BaCo2P2", "space_group": "P3_221", "property": "magnetic ground state among collinear orders", "method": {"name": "r²SCAN", "program": "dft", "known_error": "On insulators without a U in our tests, it told rightly whether a magnet has a net moment or is an antiferromagnet in 124 of 135, missed measured ordered moments by 0.4 μB on average, and gave an order to 9 of 22 that really have none. Its competing phases and elements may have used any of our builds. Put on one zero, their energies agreed within 0.13 meV per atom in nine of ten, but about one magnetic run in fifty ended in another state."}, "notes": ["r²SCAN puts the magnetic metals Cr, Fe and Co too low in energy beside many of their compounds, so one that has been made can seem unstable, most of all where that element is among its competing phases."], "caution": "Some of these results are doubtful; see the notes after them.", "values": {"magnetic_order": "none", "kind_of_order_is_decided_in_this_method": true, "net_moment_μB_per_formula_unit": 0.0}, "structure": {"cell": {"a": 6.596, "c": 6.944}, "sites": [["Ba", "3a", 0.4055, 0, "2/3"], ["Co", "3a", 0.8822, 0, "2/3"], ["Co", "3b", 0.4871, 0, "1/6"], ["P", "6c", 0.1317, 0.7943, 0.0429]], "relaxed_in": "r²SCAN", "starting_structure": "a guess, made by putting other elements into a known structure and scaling its cell"}, "ground_state": {"method": "r²SCAN", "program": "dft", "energy_above_hull_meV_per_atom": 236}, "notes_on_the_results": {"notes": ["The crystal lies 236 meV per atom above another structure of this formula, one built by analogy with a form of BaNi₂P₂, in space group I4/mmm.", "No lower state came from starting with parallel or opposed spins.", "In r²SCAN, a gap as narrow as this crystal's is often half the real one, or less."]}}